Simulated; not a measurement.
{"formula": "C25H20Cl4O8S4Si", "space_group": "I-4", "property": "refractive index and optical absorption", "method": {"name": "r²SCAN+rVV10 by independent particles, moved to HSE06's gap, without excitons, local fields, phonons or spin–orbit coupling", "program": "dft", "known_error": "In our tests on three crystals of molecules or rare-gas atoms the refractive index was 6 to 9% too high, partly because their relaxed cells are denser than the measured ones."}, "notes": ["The onsets rest on HSE06's gap, which is too narrow in such crystals, and leave out excitons, which lower a real edge and so take back much of that error, or reverse it. In our two tests, that gap lay 0.3 and 0.4 eV above the measured edge of absorption.", "Coordinates of k are in the reciprocal axes of the conventional cell.", "The remaining notes are on the crystal's structure and ground state.", "In a crystal of molecules, the gap in r²SCAN+rVV10 was typically 35 to 45% narrower than by G₀W₀ in our tests."], "structure": {"cell": {"a": 12.914, "c": 8.831}, "sites": [["H", "8g", 0.0702, 0.3598, 0.7212], ["H", "8g", 0.0689, 0.2643, 0.4355], ["H", "8g", 0.1081, 0.8598, 0.4282], ["H", "8g", 0.1798, 0.2642, 0.3161], ["H", "8g", 0.2136, 0.7709, 0.421], ["Si", "2a", 0, 0, 0], ["C", "2c", 0, 0.5, 0.25], ["C", "8g", 0.0016, 0.884, 0.8782], ["C", "8g", 0.0368, 0.2863, 0.7534], ["C", "8g", 0.0444, 0.765, 0.6872], ["C", "8g", 0.0664, 0.8614, 0.7588], ["C", "8g", 0.1285, 0.2159, 0.3851], ["C", "8g", 0.1591, 0.8101, 0.4957], ["O", "8g", 0.0752, 0.1437, 0.2884], ["O", "8g", 0.0982, 0.7294, 0.5655], ["S", "8g", 0.0864, 0.215, 0.8997], ["Cl", "8g", 0.0065, 0.388, 0.1337]], "relaxed_in": "r²SCAN+rVV10", "starting_structure": "a measured one from the Crystallography Open Database"}, "values": {"refractive_index_at_long_wavelengths": 1.77, "electronic_permittivity": 3.15, "refractive_index_at_589_nm": 1.82, "refractive_index_at_589_nm_by_polarisation": {"across c": 1.82, "along c": 1.83}, "birefringence_at_long_wavelengths": 0.004, "birefringence_at_589_nm": 0.01, "abbe_number": 23, "onset_of_direct_absorption_at_1_per_μm_eV": 4.11, "onset_above_band_gap_eV": 0.07, "onset_of_direct_absorption_at_10_per_μm_eV": 4.11, "direct_absorption_at_589_nm_per_μm": 0, "efficiency_of_an_ideal_solar_cell_0.5_μm_thick_by_direct_absorption_percent": 0.0}, "ground_state": {"method": "r²SCAN+rVV10", "program": "dft", "energy_above_hull_meV_per_atom": 398, "magnetic_order": "none"}, "notes_on_the_results": {"notes": ["Every transition is moved up by 1.04 eV, which makes the least direct gap 4.11 eV, as in HSE06. The band gap in HSE06 is 4.03 eV, and without phonons nothing is absorbed between the two.", "The transition across r²SCAN+rVV10's least direct gap, at a point near k = (0.47, 0.15, 0), is weak: its Kane energy 2|p|²/m is 0.31 eV, as a mean over polarisations (0.03 across c and 0.87 along c). The first transition at that point whose mean Kane energy is 1 eV or more lies 0.87 eV higher. But absorption is strong just above that gap, so the transition across the least direct gap doesn't describe the edge.", "Up to 11 eV, the mean ε₂, smoothed by 0.1 eV, has peaks of 1.1 at 4.2 eV, 6.2 at 5.0 eV, 1.9 at 7.0 eV and 1.9 at 8.5 eV."]}, "run_times": {"this_property": ["HSE06 single point with band energies (62 atoms, 3×3×3 k-mesh, bands at 5 k-points): 63 s on 32 vCPUs (AMD EPYC).", "r²SCAN+rVV10 single point with independent-particle optics (62 atoms, 32 k-points, 16-point k-mesh for the optics, 278 bands, k·p interpolation between the k-points): 28 s on 16 vCPUs (AMD EPYC).", "r²SCAN+rVV10 single point with independent-particle optics (62 atoms, 32 k-points, 1 k-point for the optics, 92 empty bands): 37 s on 16 vCPUs (AMD EPYC).", "Together these used 51 vCPU-minutes."]}}